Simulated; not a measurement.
{"formula": "YMgAl", "space_group": "P6_3/mmc", "property": "optical response and colour of a metal", "method": {"name": "r²SCAN", "program": "dft", "known_error": "In our tests on 21 metals, its reflectance near 633 nm missed the measured one by 4 percentage points in the median, but by 19 to 28 in copper, TiN and AuAl₂, and in an earlier test by 38 in VN."}, "notes": ["The spectrum is that of independent particles, without local fields or spin–orbit coupling. The free electrons' damping isn't calculated, but taken as 0.1 eV. The transitions between bands are smeared by 0.1 eV, and their lifetimes, which would smooth peaks and dips, are left out.", "A reflectance is a flat surface's at normal incidence, and the colour is that of its mirror reflection in daylight. They and ε are means over polarisations. The film is free-standing and has that mean ε, and the sunlight is AM1.5G. The sphere is far smaller than the wavelength, and a value for a range is a mean over photon energy.", "The lowest plasmon is taken as the first energy at which ε₁ rises through zero with an ε₂ under 2, or under 5 if that zero is sharp. The strongest peak of energy loss can lie far higher. Over 8 eV ε₁ often grazes zero, so the plasmon can be many eV wide, and another zero could have counted. Its energy hasn't been tested against measurement."], "structure": {"cell": {"a": 5.072, "c": 6.176}, "sites": [["Y", "2c", "1/3", "2/3", 0.25], ["Mg", "2a", 0, 0, 0], ["Al", "2d", "1/3", "2/3", 0.75]], "relaxed_in": "r²SCAN", "starting_structure": "a calculated one from the Alexandria database"}, "values": {"unscreened_plasma_energy_of_free_electrons_eV": 3.01, "least_unscreened_plasma_energy_over_polarisations_eV": 2.82, "polarisation_of_plasmon_and_onset": "along c", "lowest_plasmon_eV": 13.16, "interband_onset_eV": null, "reflectance_percent": {"450 nm": 58, "550 nm": 57, "633 nm": 57, "650 nm": 57}, "permittivity_at_633_nm": {"ε1": 2.1, "ε2": 27}, "interband_ε2": {"0.5 eV": 29, "0.75 eV": 21, "1 eV": 20, "1.25 eV": 24, "1.5 eV": 29, "2 eV": 27, "3 eV": 17, "5 eV": 6.0}, "colour_CIELAB": {"L*": 80, "a*": 2, "b*": -2, "C*": 3}, "sunlight_absorbed_by_an_opaque_piece_percent": 44, "daylight_through_a_10_nm_film_percent": 19, "width_of_hyperbolic_range_eV": 0.0, "absorption_of_a_small_sphere_in_water_um2_per_um3": {"400 to 700 nm": 12, "700 to 1350 nm": 3.8}, "mean_interband_ε2_from_800_to_2500_nm": 24}, "ground_state": {"method": "r²SCAN", "program": "dft", "energy_above_hull_meV_per_atom": 45, "magnetic_order": "none"}, "notes_on_the_results": {"notes": ["The free electrons' plasma energy is 3.01 eV (2.8 across c and 3.4 along c). The plasmon is given for light polarised along c, where the crystal conducts best. That polarisation's ε₁ first rises through zero at 0.83 eV, but with an ε₂ of 20 that is too damped to count as a plasmon. The lowest zero that is sharp, or has little loss, is the plasmon at 13.16 eV.", "Up to 8 eV, the mean ε₂ of the transitions between bands has a local peak of 29 at 1.7 eV. For light polarised along c, the ε₂ of the transitions between bands is already over 1 at 0.3 eV, the lowest energy that is looked at, so no onset is given. A clear window, in which it stays under 1 just above the plasmon, is looked for only where the plasmon lies under 5 eV.", "At 633 nm, depending on the polarisation, it reflects 58% across c and 55% along c, a contrast of 4 points by the unrounded values.", "The absorption of a small sphere of it in water has no strong, clear peak between 0.5 and 5 eV, but rises to 91 μm² per μm³ by 5 eV. The sphere's plasmon needs ε₁ near −3.5 and a small ε₂.", "From 0.58 eV to 0.83 eV, ε₁ is negative for one polarisation and positive for another. But to count as hyperbolic it has to be larger in size than ε₂ in both, and no such range is 0.05 eV wide. Within that stretch it comes nearest at 0.65 eV, where ε is 4.4 + 26i across c and −4.9 + 29i along c.", "The remaining notes are on the crystal's structure and ground state.", "The crystal lies 45 meV per atom above another structure of this formula, one from the Materials Project in space group P-62m."]}, "run_times": {"this_property": ["r²SCAN single point with independent-particle optics (6 atoms, 567 k-points, 75 bands, k·p interpolation between the k-points): 55 s on 4 vCPUs (Intel Xeon)."]}}